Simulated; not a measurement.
{"formula": "MgZrAu2", "space_group": "Fm-3m", "property": "plasma frequency and Fermi velocity", "method": {"name": "r²SCAN", "program": "The DFT code and BoltzTraP2 26.3.1", "known_error": "In our tests on 28 metals, its plasma frequencies missed the measured ones by 13% in the median and were mostly too high, most of all in the magnets Fe and FeSn, at 1.7 and 2.6 times the measured."}, "notes": ["BoltzTraP2 interpolated the bands from 104 irreducible k-points. The sums over the Fermi surface are at 300 K, without spin–orbit coupling. The plasma frequency is Drude's, unscreened. All electrons are taken to have one mean free path λ, which isn't calculated. Correlations that make electrons heavier are left out."], "structure": {"cell": {"a": 6.691}, "sites": [["Mg", "4a", 0, 0, 0], ["Zr", "4b", 0.5, 0.5, 0.5], ["Au", "8c", 0.25, 0.25, 0.25]], "relaxed_in": "r²SCAN", "starting_structure": "a calculated one from the Alexandria database"}, "values": {"plasma_frequency_eV": 5.49, "rms_fermi_velocity_1e5_m_per_s": 7.04, "resistivity_times_mean_free_path_1e-16_ohm_m2": 12.1}, "ground_state": {"method": "r²SCAN", "program": "dft", "energy_above_hull_meV_per_atom": 0, "magnetic_order": "none"}, "notes_on_the_results": {"notes": ["On their own k-mesh, these sums have 0.44 states per eV and atom at the Fermi level."]}, "run_times": {"this_property": ["r²SCAN single point with band energies, 3 runs (4 atoms, 9×9×9 k-mesh): from 6 s (bands at 104 k-points) to 13 s (bands at 320 k-points) on 4 vCPUs (AMD EPYC), summing to 26 s.", "BoltzTraP2, band interpolation and Boltzmann transport, 2 runs (4 atoms, 3 bands): 8 s (45 irreducible k-points) and 8 s (104 irreducible k-points) on 4 vCPUs (Intel Xeon).", "Together these used 2.8 vCPU-minutes."]}}